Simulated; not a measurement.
{"formula": "Li2MnO2", "space_group": "P-3m1", "property": "dielectric response", "method": {"name": "r²SCAN+U (U = 1.7 eV on Mn) finite displacements for the vibrations and the Born charges, by forces and Berry phases, and HSE06 perturbation theory for the electronic permittivity, at 0 K, in its magnetic order and averaged over that order's domains", "program": "dft", "known_error": "In our tests of this method on magnetic insulators in which HSE06 gave a value, most of them with a U, the electronic permittivity was typically 5% from the measured one (12 crystals, whose mean errors reached 10%), and the static one typically 7% (15, many measured at room temperature, whose mean errors reached 21%)."}, "notes": ["Perturbation theory here doesn't take r²SCAN with spin, so the electronic permittivity is HSE06's, on the same structure.", "The indices and the reflectance, at normal incidence, hold well below the gap and above the vibrations, and the polarisability is by Clausius and Mossotti's relation. A single permittivity is a mean over directions, and the single index and the reflectance follow from the mean electronic permittivity. The principal indices are listed lowest first, and the birefringence is their spread.", "Tensors have x along a and y in the plane of a and b, and a Born tensor is that of the atom at its site's listed position, with a row for each direction of the field.", "The listed frequencies are harmonic, at Γ and transverse, with each degenerate set given once. Stability away from Γ wasn't calculated.", "The remaining notes are on the crystal's structure and ground state.", "A non-collinear magnetic order, of which none was calculated, may be lower.", "In our tests on oxides of divalent Mn or Ni, the gap in r²SCAN with a U was mostly too narrow, by up to 1.8 eV.", "r²SCAN+U can choose the wrong magnetic order, or give one to a crystal that really has none."], "caution": "The crystal's structure or ground state is in some doubt; see the notes after the results.", "structure": {"cell": {"a": 3.169, "c": 5.268}, "sites": [["Li", "2d", "1/3", "2/3", 0.3703], ["Mn", "1a", 0, 0, 0], ["O", "2d", "1/3", "2/3", 0.7519]], "relaxed_in": "r²SCAN+U (U = 1.7 eV on Mn)", "starting_structure": "a measured one from the Crystallography Open Database"}, "values": {"static_permittivity": 13.1, "electronic_permittivity": 3.44, "ionic_permittivity": 9.65, "refractive_index": 1.86, "principal_refractive_indices": [1.829, 1.868, 1.868], "birefringence": 0.039, "reflectance_below_the_gap": 0.09, "electronic_polarisability_Å3_per_formula_unit": 4.91, "static_permittivity_tensor": [[13.8, 0, 0], [0, 13.8, 0], [0, 0, 11.8]], "electronic_permittivity_tensor": [[3.49, 0, 0], [0, 3.49, 0], [0, 0, 3.34]], "born_charges_e": [{"site": "Li", "mean": 0.98, "tensor": [[0.91, 0, 0], [0, 0.91, 0], [0, 0, 1.14]]}, {"site": "Mn", "mean": 2.19, "tensor": [[2.39, 0, 0], [0, 2.39, 0], [0, 0, 1.81]]}, {"site": "O", "mean": -2.08, "tensor": [[-2.1, 0, 0], [0, -2.1, 0], [0, 0, -2.04]]}], "infrared_active_frequencies_cm-1": [193, 306, 475, 499], "permittivity_that_each_adds": [4.8, 2.31, 2.04, 0.5], "other_optical_frequencies_cm-1": [271, 447, 521, 587], "highest_polar_longitudinal_frequency_cm-1": 689}, "ground_state": {"method": "r²SCAN+U", "program": "dft", "energy_above_hull_meV_per_atom": 6, "magnetic_order": "antiferromagnetic"}, "notes_on_the_results": {"notes": ["Of the 9.65 that the ions add to the mean permittivity, 4.80 comes from the vibration at 193 cm⁻¹ (kinetic energy 45% Mn, 40% O and 15% Li), 2.31 from that at 306 cm⁻¹ (66% O and 33% Mn) and 2.04 from that at 475 cm⁻¹ (71% Li and 28% O). The polar vibrations' mean frequency, weighted by what each adds and taken over inverse squares, is 242 cm⁻¹.", "The lowest optical vibration's kinetic energy is 45% Mn, 40% O and 15% Li, and the highest one's 71% Li and 29% O.", "The structure's symmetry forbids piezoelectricity.", "For comparison, the crystal was relaxed again and calculated wholly in PBEsol, with a U of 3.9 eV on Mn. Its volume there is 0.4% larger. Its gap on the k-mesh is then 2.98 eV. That gives a mean electronic permittivity of 3.80 and a static one of 14.0, with the lowest vibration at 188 cm⁻¹. That relaxation, and any run in PBEsol with phonons or Berry phases, count in this record's times, but not in its values.", "The remaining notes are on the crystal's structure and ground state.", "In its magnetic order, a distortion shifts atoms by up to 0.02 Å, which is averaged out in the structure that is given."]}, "run_times": {"this_property": ["r²SCAN+U finite-difference Γ-point phonons with their ground state (20 atoms, 50 k-points, spin-polarised): 50 s on 16 vCPUs (AMD EPYC).", "r²SCAN+U single point with Berry-phase polarisation, 16 runs (20 atoms, 80 k-points, spin-polarised): 6 to 15 s each on 16 vCPUs (AMD EPYC), summing to 3.5 min.", "HSE06 single point (20 atoms, 18 k-points, spin-polarised): 18 s on 16 vCPUs (AMD EPYC).", "HSE06 DFPT permittivity and Born charges with their ground state (20 atoms, 18 k-points, further k-points of its own for the field's response, spin-polarised): 2.9 min on 16 vCPUs (AMD EPYC).", "PBEsol+U single point (20 atoms, 50 k-points, spin-polarised): 10 s on 4 vCPUs (AMD EPYC).", "PBEsol+U single point (20 atoms, 216 k-points, spin-polarised): 14 s on 16 vCPUs (AMD EPYC).", "PBEsol+U relaxation (20 atoms, 50 k-points, spin-polarised, 5 steps): 8 s on 16 vCPUs (AMD EPYC).", "PBEsol+U single point with band energies, 3 runs (20 atoms, 216 k-points, spin-polarised): from 11 s (bands at 20 k-points) to 16 s (bands at 102 k-points) on 16 vCPUs (AMD EPYC), summing to 38 s.", "PBEsol+U DFPT Γ-point phonons, permittivity and Born charges with their ground state (20 atoms, 50 k-points, further k-points of its own for the field's response, spin-polarised): 74 s on 16 vCPUs (AMD EPYC).", "Together these used 2.6 vCPU-hours."]}}